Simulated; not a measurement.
{"material": "amorphous SiO₂/largely crystalline HfO₂ with an oxide layer of 75% Ti and 25% Mg", "family": "dipole layers between amorphous silica and largely crystalline hafnia", "design": {"dopant": "Mg", "codopant": "Ti", "share": 75}, "added_cations_1e14_per_cm2": {"Mg": 1.81, "Ti": 5.44}, "method": "Learned potentials made this structure. NEP89 quenched the two films, and PET-MAD relaxed them, and then, with every mass set to 25 u, melted the middle of the stack at 5000 K, held it at 3200 K for 4.5 ps, cooled it to 1400 K in 9 ps and then to 100 K, and relaxed it. r²SCAN at 500 eV (PAW, Γ point, dipole correction) then relaxed it for up to 12 steps, towards 0.12 eV/Å. Atoms tagged 0 stayed where the potentials put them, and those tagged 2 moved as one body. The undoped stacks' and crystalline oxides' values were calculated beforehand in the DFT code, with the same PAW files. A threshold shift is the vacuum step of a blank, which is the same stack with a layer of HfO₂, less this stack's.", "check_against_measurements": "This method missed its check: for six elements, differences between mean shifts were 0.32 V off, where 0.25 was allowed and predicting no change gives 0.44. That supports a large change's direction, and not its size. The other quantities are unchecked. Measured with Ti alone, in other stacks: about +0.25 V for 1 nm of its oxide (Maeng et al., Applied Physics Letters 96, 082905, 2010).", "limits": "There is no silicon channel, gate metal or fixed charge, and the layer was put at the interface by hand. The potentials have no explicit long-range electrostatics. PET-MAD's energies favour large dipoles more than r²SCAN's do, so it probably exaggerates differences between layers. The slab's free faces can set its gap. The melt's height is fixed by an assumed volume for each oxide, which the added thickness mostly repeats.", "note": "This is one small glass. Its step scatters from glass to glass by 0.6 to 1.2 V, depending on the layer, so only the mean of many is a prediction. A state's shares are as the DFT code divides it among the atoms, and another division would give other shares.", "zero_of_the_shifts": "The blank only adds HfO₂ to HfO₂, which should shift nothing, yet its vacuum step lies 0.26 ± 0.05 V from that of the stack with no layer, for an unknown cause. So the zero of these shifts is unsure by about that much, and those from the blank were mostly more negative than the measured ones. This layer's mean shift is negative from the blank and positive from the stack with no layer, so the calculation doesn't show which way it moves a threshold.", "threshold_shift_of_all_cells_V": {"mean": -0.209, "standard_error": 0.064, "cells": 125, "mean_from_the_stack_with_no_layer": 0.057}, "r2SCAN": {"vacuum_step_hafnia_less_silica_eV": -0.35, "slab_gap_eV": 2.408, "highest_filled_state_shares": {"Si": 0.0, "O": 0.95, "Hf": 0.05, "Ti": 0.0, "Mg": 0.0}, "lowest_empty_state_shares": {"Si": 0.0, "O": 0.2, "Hf": 0.03, "Ti": 0.76, "Mg": 0.0}, "threshold_shift_V": -1.129, "largest_force_left_eV_per_angstrom": 0.063, "dopants": {"Mg": {"effective_coordination_number": 5.01, "oxygen_bond_angstrom": 2.03, "share_of_its_oxygens_on_Si": 0.45, "share_of_its_oxygens_on_Hf": 0.45}, "Ti": {"effective_coordination_number": 4.48, "oxygen_bond_angstrom": 1.895, "share_of_its_oxygens_on_Si": 0.13, "share_of_its_oxygens_on_Hf": 0.78}}, "Si_O_Si_bridges": 44, "oxygens_on_one_Si": 8, "O_O_bonds": 0}, "structure_from_the_learned_potentials": {"cell_angstrom": [10.5, 10.5, 29.0], "elements": "Si O Si O O O O O O Si O O Si O O O Si O O O Si O O O Si O O O O O Si O Si Si Si Si Si Si O O O O O Si Si O O O Si O O Si O Si Si O O Si O Si O O O O Si O O O O O Si O O Hf O O O O O O O O Hf Hf O Hf O O Hf O O O O O O O O O Hf Hf Hf Hf Hf Hf Hf O Hf O O O O O Hf Hf Hf Hf O O O Hf O O O Hf O O O Hf O O O O O Hf Hf O O O O Hf O Hf O O O O O O O O Ti Ti Ti Mg Ti O O O O Ti O O Mg O Ti O", "tags": "0010100110000100011111110000010100001110001101101101011001100100011011102112212211121121212121122212121112211112112122112222112222121221121212211111111111111111111111", "positions_angstrom": [[4.132, 8.754, 6.092], [2.688, 8.373, 5.391], [0.009, 0.546, 13.82], [7.721, 10.191, 6.454], [8.2, 8.323, 12.54], [3.812, 10.216, 6.7], [1.936, 1.716, 6.211], [3.727, 3.219, 10.162], [3.528, 0.734, 10.981], [5.612, 3.394, 6.804], [0.353, 2.418, 8.301], [10.269, 0.332, 6.807], [8.254, 7.881, 8.628], [9.384, 2.823, 10.48], [8.756, 3.938, 8.063], [3.432, 5.638, 8.511], [9.342, 2.672, 8.894], [1.409, 2.152, 10.66], [2.255, 8.011, 14.577], [5.882, 1.734, 10.432], [1.027, 6.696, 11.725], [5.898, 4.42, 10.882], [9.566, 9.81, 14.161], [1.366, 6.429, 10.159], [0.407, 1.832, 6.762], [3.043, 1.366, 8.48], [9.001, 9.326, 8.611], [4.945, 4.82, 6.381], [0.233, 7.231, 5.712], [10.344, 1.617, 15.04], [9.237, 6.753, 6.15], [3.53, 7.88, 9.957], [8.638, 3.799, 6.436], [2.546, 6.866, 9.136], [3.883, 5.871, 6.956], [1.753, 7.31, 6.238], [8.284, 8.85, 14.091], [5.116, 0.586, 11.316], [7.544, 5.776, 12.293], [9.83, 2.774, 5.935], [2.514, 5.866, 6.06], [5.71, 3.415, 8.409], [8.087, 7.303, 10.128], [2.06, 8.864, 13.204], [7.04, 8.724, 6.234], [1.566, 10.345, 13.792], [10.22, 1.102, 12.348], [8.46, 1.379, 8.416], [5.333, 3.208, 9.959], [5.454, 9.514, 10.929], [4.424, 7.41, 6.98], [8.451, 7.02, 11.667], [5.634, 8.903, 5.43], [5.91, 5.484, 12.095], [0.098, 2.493, 11.559], [9.16, 6.843, 7.773], [8.917, 5.226, 5.723], [2.844, 1.862, 10.026], [5.213, 6.92, 11.741], [3.354, 1.25, 6.912], [6.888, 8.104, 7.756], [9.917, 6.309, 11.93], [7.098, 3.296, 6.139], [4.581, 2.198, 6.4], [8.854, 0.055, 7.566], [3.521, 8.789, 12.48], [5.248, 4.963, 13.488], [1.863, 7.658, 7.857], [3.388, 3.492, 17.861], [2.159, 6.04, 12.649], [4.438, 8.276, 11.23], [8.114, 7.74, 5.488], [9.201, 1.486, 23.555], [3.442, 6.228, 14.222], [0.163, 8.576, 19.468], [6.392, 1.484, 23.605], [9.202, 4.988, 23.553], [5.368, 8.651, 19.649], [1.462, 3.235, 21.794], [3.957, 8.485, 23.556], [8.699, 4.551, 17.232], [7.956, 8.653, 20.013], [2.91, 3.012, 15.993], [10.496, 10.233, 23.182], [2.161, 1.214, 16.435], [4.559, 2.973, 19.468], [3.952, 1.491, 23.551], [5.231, 5.003, 19.474], [7.83, 1.486, 22.082], [2.754, 4.931, 15.428], [3.993, 6.734, 21.596], [3.311, 9.284, 17.554], [9.208, 8.487, 23.556], [7.963, 6.962, 17.849], [6.1, 9.575, 17.163], [3.949, 4.988, 23.557], [6.391, 4.984, 23.607], [3.987, 3.242, 21.596], [1.499, 8.234, 18.155], [5.246, 6.735, 23.182], [6.762, 5.205, 18.142], [2.581, 4.986, 22.08], [9.002, 3.316, 19.332], [1.7, 4.869, 18.234], [4.174, 6.763, 19.508], [6.712, 3.236, 21.793], [10.499, 6.735, 23.178], [0.989, 8.298, 12.124], [7.931, 4.879, 19.866], [6.595, 3.107, 18.431], [0.839, 3.433, 16.67], [9.238, 3.234, 21.599], [9.317, 6.397, 16.449], [9.467, 10.099, 19.591], [7.829, 4.986, 22.082], [3.997, 10.163, 19.494], [9.241, 10.234, 21.598], [1.143, 4.986, 23.603], [8.285, 9.992, 17.956], [7.093, 1.175, 17.749], [1.142, 1.484, 23.609], [6.398, 8.487, 23.608], [6.716, 10.234, 21.79], [5.242, 3.236, 23.18], [5.459, 0.884, 12.86], [2.872, 6.654, 17.978], [6.717, 6.737, 21.795], [5.249, 10.234, 23.18], [1.465, 10.236, 21.794], [3.992, 10.232, 21.599], [2.767, 8.47, 19.916], [9.242, 6.737, 21.596], [4.327, 9.967, 15.255], [2.584, 8.486, 22.082], [2.578, 1.486, 22.083], [3.128, 1.493, 19.953], [2.735, 5.086, 19.958], [1.468, 6.737, 21.788], [0.693, 9.638, 16.804], [10.492, 3.234, 23.182], [5.542, 7.053, 17.855], [7.834, 8.486, 22.083], [1.149, 8.484, 23.605], [8.562, 7.62, 15.083], [6.04, 4.63, 16.267], [8.211, 1.441, 19.86], [9.054, 2.09, 17.314], [4.788, 7.299, 15.228], [6.95, 9.683, 14.411], [7.95, 3.502, 14.465], [0.406, 0.992, 17.057], [5.665, 0.456, 14.623], [6.993, 8.466, 18.507], [2.408, 9.921, 15.708], [4.778, 8.455, 16.582], [0.162, 3.663, 12.599], [6.575, 1.647, 15.84], [4.48, 2.535, 14.878], [0.504, 6.527, 17.459], [9.574, 3.391, 15.871], [5.366, 1.058, 18.895], [0.365, 0.918, 18.818], [9.17, 4.661, 13.228], [0.272, 4.086, 19.263], [6.152, 3.542, 14.942], [9.892, 5.052, 15.048]]}, "structure_after_r2SCAN": {"cell_angstrom": [10.5, 10.5, 29.0], "elements": "Si O Si O O O O O O Si O O Si O O O Si O O O Si O O O Si O O O O O Si O Si Si Si Si Si Si O O O O O Si Si O O O Si O O Si O Si Si O O Si O Si O O O O Si O O O O O Si O O Hf O O O O O O O O Hf Hf O Hf O O Hf O O O O O O O O O Hf Hf Hf Hf Hf Hf Hf O Hf O O O O O Hf Hf Hf Hf O O O Hf O O O Hf O O O Hf O O O O O Hf Hf O O O O Hf O Hf O O O O O O O O Ti Ti Ti Mg Ti O O O O Ti O O Mg O Ti O", "tags": "0010100110000100011111110000010100001110001101101101011001100100011011102112212211121121212121122212121112211112112122112222112222121221121212211111111111111111111111", "positions_angstrom": [[4.132, 8.754, 6.092], [2.688, 8.373, 5.391], [0.102, 0.468, 13.739], [7.721, 10.191, 6.454], [8.273, 8.324, 12.443], [3.812, 10.216, 6.7], [1.936, 1.716, 6.211], [3.765, 3.181, 10.201], [3.589, 0.686, 10.961], [5.612, 3.394, 6.804], [0.353, 2.418, 8.301], [10.269, 0.332, 6.807], [8.254, 7.881, 8.628], [9.403, 2.807, 10.479], [8.756, 3.938, 8.063], [3.432, 5.638, 8.511], [9.342, 2.672, 8.894], [1.434, 2.074, 10.634], [2.338, 7.987, 14.532], [5.927, 1.688, 10.351], [1.078, 6.65, 11.708], [5.981, 4.365, 10.853], [9.713, 9.699, 14.102], [1.375, 6.385, 10.136], [0.407, 1.832, 6.762], [3.043, 1.366, 8.48], [9.001, 9.326, 8.611], [4.945, 4.82, 6.381], [0.233, 7.231, 5.712], [10.452, 1.548, 14.936], [9.237, 6.753, 6.15], [3.532, 7.885, 9.925], [8.638, 3.799, 6.436], [2.546, 6.866, 9.136], [3.883, 5.871, 6.956], [1.753, 7.31, 6.238], [8.395, 8.791, 14.008], [5.188, 0.534, 11.243], [7.594, 5.754, 12.257], [9.83, 2.774, 5.935], [2.514, 5.866, 6.06], [5.71, 3.415, 8.409], [8.101, 7.252, 10.098], [2.148, 8.816, 13.147], [7.04, 8.724, 6.234], [1.672, 10.319, 13.684], [10.236, 1.03, 12.284], [8.46, 1.379, 8.416], [5.363, 3.171, 9.952], [5.515, 9.473, 10.827], [4.424, 7.41, 6.98], [8.502, 6.986, 11.628], [5.634, 8.903, 5.43], [5.968, 5.466, 12.028], [0.13, 2.429, 11.528], [9.16, 6.843, 7.773], [8.917, 5.226, 5.723], [2.884, 1.824, 10.036], [5.295, 6.886, 11.602], [3.354, 1.25, 6.912], [6.888, 8.104, 7.756], [9.965, 6.27, 11.904], [7.098, 3.296, 6.139], [4.581, 2.198, 6.4], [8.854, 0.055, 7.566], [3.612, 8.721, 12.436], [5.276, 4.962, 13.401], [1.863, 7.658, 7.857], [3.559, 3.448, 17.694], [2.215, 5.985, 12.614], [4.501, 8.245, 11.16], [8.114, 7.74, 5.488], [9.364, 1.449, 23.37], [3.532, 6.184, 14.165], [0.341, 8.603, 19.331], [6.555, 1.447, 23.42], [9.365, 4.952, 23.367], [5.522, 8.615, 19.475], [1.625, 3.198, 21.608], [4.12, 8.448, 23.371], [8.825, 4.529, 17.061], [8.12, 8.632, 19.825], [3.053, 2.979, 15.846], [10.659, 10.196, 22.996], [2.339, 1.2, 16.327], [4.72, 2.949, 19.31], [4.115, 1.454, 23.366], [5.392, 4.982, 19.325], [7.992, 1.449, 21.897], [2.844, 4.948, 15.434], [4.156, 6.697, 21.411], [3.444, 9.277, 17.399], [9.371, 8.45, 23.37], [8.104, 6.937, 17.69], [6.208, 9.562, 17.0], [4.112, 4.952, 23.371], [6.554, 4.947, 23.421], [4.15, 3.205, 21.411], [1.644, 8.221, 18.007], [5.409, 6.698, 22.996], [6.913, 5.171, 18.003], [2.744, 4.95, 21.895], [9.196, 3.28, 19.187], [1.885, 4.867, 18.032], [4.329, 6.739, 19.335], [6.875, 3.199, 21.607], [10.662, 6.698, 22.992], [1.068, 8.251, 12.08], [8.107, 4.836, 19.689], [6.722, 3.087, 18.276], [0.966, 3.349, 16.506], [9.401, 3.197, 21.413], [9.465, 6.349, 16.318], [9.607, 10.088, 19.413], [7.992, 4.949, 21.896], [4.154, 10.143, 19.326], [9.404, 10.197, 21.412], [1.305, 4.949, 23.418], [8.418, 9.965, 17.777], [7.238, 1.161, 17.63], [1.305, 1.447, 23.424], [6.561, 8.45, 23.422], [6.878, 10.198, 21.604], [5.404, 3.199, 22.994], [5.587, 0.827, 12.767], [3.041, 6.653, 17.792], [6.88, 6.7, 21.61], [5.412, 10.197, 22.995], [1.628, 10.199, 21.608], [4.155, 10.195, 21.414], [2.928, 8.437, 19.742], [9.405, 6.7, 21.41], [4.432, 9.94, 15.105], [2.747, 8.45, 21.897], [2.741, 1.449, 21.897], [3.272, 1.457, 19.764], [2.894, 5.063, 19.754], [1.631, 6.7, 21.602], [0.832, 9.682, 16.72], [10.655, 3.197, 22.997], [5.688, 7.025, 17.684], [7.997, 8.449, 21.898], [1.312, 8.447, 23.42], [8.638, 7.509, 14.93], [6.142, 4.586, 16.136], [8.333, 1.402, 19.674], [9.176, 2.088, 17.169], [4.906, 7.285, 15.07], [7.09, 9.655, 14.35], [8.073, 3.475, 14.351], [0.562, 1.045, 16.946], [5.79, 0.413, 14.533], [7.138, 8.447, 18.333], [2.537, 9.915, 15.61], [4.899, 8.413, 16.45], [0.244, 3.603, 12.556], [6.669, 1.647, 15.725], [4.598, 2.515, 14.711], [0.647, 6.535, 17.307], [9.701, 3.36, 15.727], [5.532, 1.029, 18.774], [0.457, 1.01, 18.707], [9.259, 4.634, 13.148], [0.432, 4.103, 19.041], [6.278, 3.481, 14.834], [10.058, 5.018, 14.92]]}, "run_times": ["melt and quench of 2 cells with the learned potential PET-MAD, 64 runs (166 atoms): 2,293 to 5,733 s each on 4 vCPUs (AMD EPYC, Intel Xeon).", "r²SCAN relaxation, 127 runs (166 atoms): 90 to 1,188 s each on 16 vCPUs (AMD EPYC, Intel Xeon).", "HSE06 single point, 4 runs (166 atoms): 429 to 590 s each on 16 vCPUs (AMD EPYC)."]}